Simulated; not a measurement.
{"formula": "CdTe", "space_group": "F-43m", "property": "Seebeck coefficient against doping and temperature", "of": {"carriers": "holes"}, "method": {"name": "Boltzmann equation at a constant relaxation time, on HSE06's bands with spin–orbit coupling, as our own script fitted them to its levels and r²SCAN's", "program": "The DFT code and BoltzTraP2 26.3.1", "known_error": "In our tests on 16 doped crystals with gaps under 1 eV in r²SCAN, it missed 66 measured coefficients by 20 μV/K in the median, and nine in ten by under 70."}, "notes": ["BoltzTraP2 interpolated the bands from 73 k-points that symmetry leaves distinct, and misses further points near the edges by about 1 meV.", "Each mass is that of one parabolic band with as many holes and the same conductivity or Seebeck coefficient.", "While one sign of carrier conducts, the coefficient depends on how the relaxation time changes with energy, and not on its length. The second set of values has scattering in proportion to the density of states, which in doped crystals missed measurements by more, nearly always falling short, and sometimes had the wrong sign.", "The highest power factor is sought among the dopings of 10¹⁷ to 10²¹ per cm³ that give the coefficient the carriers' own sign, and leave the Fermi level within 0.5 eV of the gap.", "Doping only moves the Fermi level in the static crystal's bands, which is crude at 10²¹ per cm³. Phonon drag and polarons are left out, and whether the crystal can be so doped or so heated isn't calculated.", "The remaining notes are on the crystal's structure and ground state.", "Without spin–orbit coupling, a narrow gap in r²SCAN+rVV10 of a compound of Sb, Te, Hg or Tl can be too wide as well as too narrow.", "With spin–orbit coupling a gap in r²SCAN+rVV10 is usually too narrow, so it needn't be nearer the real one than the gap without."], "structure": {"cell": {"a": 6.52}, "sites": [["Cd", "4a", 0, 0, 0], ["Te", "4c", 0.25, 0.25, 0.25]], "relaxed_in": "r²SCAN+rVV10", "starting_structure": "a measured one from the Crystallography Open Database"}, "values": {"net_doping_per_cm3": [1e+18, 1e+19, 1e+20, 1e+21], "seebeck_coefficient_microvolt_per_K": {"300 K": [463, 269, 104, 30], "600 K": [558, 361, 177, 60], "900 K": [616, 419, 229, 89]}, "seebeck_coefficient_with_scattering_by_density_of_states_microvolt_per_K": {"300 K": [410, 219, 68, 10], "600 K": [501, 305, 126, 22], "900 K": [548, 357, 169, 36]}, "conductivity_over_relaxation_time_1e18_per_ohm_m_s": {"300 K": [0.054, 0.54, 5.1, 40], "600 K": [0.051, 0.5, 4.9, 40], "900 K": [0.048, 0.47, 4.6, 39]}, "undoped_seebeck_coefficient_microvolt_per_K": {"900 K": -464}, "undoped_seebeck_coefficient_with_scattering_by_density_of_states_microvolt_per_K": {"900 K": -707}, "undoped_conductivity_over_relaxation_time_1e18_per_ohm_m_s": {"900 K": 0.0016}, "undoped_carriers_of_each_sign_per_cm3": {"900 K": 5900000000000000.0}, "fermi_level_below_the_valence_band_top_eV": {"300 K": [-0.07, -0.01, 0.09, 0.38], "600 K": [-0.21, -0.08, 0.06, 0.37], "900 K": [-0.36, -0.18, 0.02, 0.35]}, "conductivity_mass_in_electron_masses": {"300 K": [0.52, 0.53, 0.55, 0.7], "600 K": [0.56, 0.56, 0.58, 0.71], "900 K": [0.59, 0.59, 0.61, 0.72]}, "seebeck_mass_in_electron_masses": {"300 K": [0.79, 0.79, 0.82, 1.0], "600 K": [0.82, 0.82, 0.84, 1.0], "900 K": [0.86, 0.86, 0.88, 1.0]}, "highest_power_factor_over_relaxation_time_1e10_W_per_m_K2_s": {"300 K": 5.7, "600 K": 16, "900 K": 31}, "doping_at_that_power_factor_per_cm3": {"300 K": 7e+19, "600 K": 2e+20, "900 K": 6e+20}, "seebeck_coefficient_at_that_power_factor_microvolt_per_K": {"300 K": 129, "600 K": 126, "900 K": 115}, "gap_of_these_bands_eV": 1.28}, "ground_state": {"method": "r²SCAN+rVV10", "program": "dft", "energy_above_hull_meV_per_atom": 0, "magnetic_order": "none"}, "notes_on_the_results": {"notes": ["The bands are r²SCAN's, corrected by a fit to HSE06's own levels at 58 k-points. Near the edges the fit misses a point that is left out of it by about 1 meV, on average.", "The bands have a gap of 1.28 eV, against a gap of 0.96 eV in r²SCAN with spin–orbit coupling.", "Within 0.3 eV of their top, the valence bands have maxima at Γ (one valley, shared by 2 bands).", "The undoped values hang on the gap, and the coefficient above all on the assumption that electrons and holes have the same relaxation time. At 900 K they hold only for a perfect crystal, since a real one's defects can outnumber so few carriers. At 300 and 600 K the gap is too wide for the sums to give them."]}, "run_times": {"this_property": ["r²SCAN single point, 2 runs (2 atoms): 2 s (5×5×5 k-mesh) and 6 s (8×8×8 k-mesh) on 4 vCPUs (Intel Xeon).", "r²SCAN single point with band energies, 2 runs (2 atoms, 5×5×5 k-mesh): 2 s (bands at 2 k-points) and 3 s (bands at 47 k-points) on 4 vCPUs (Intel Xeon).", "r²SCAN+SOC single point with band energies, 6 runs (2 atoms, 5×5×5 k-mesh): from 5 s (bands at 2 k-points) to 12 s (bands at 29 k-points) on 4 vCPUs, summing to 50 s.", "Gaussian-process model of a hybrid's correction to the bands, 3 runs: 1 to 2 s each on 4 vCPUs (AMD EPYC), summing to 4 s.", "HSE06+SOC single point with band energies, 2 runs (2 atoms, 5×5×5 k-mesh, light settings): 2.5 min (bands at 20 k-points) and 3.0 min (bands at 28 k-points) on 16 vCPUs (AMD EPYC).", "BoltzTraP2, band interpolation and Boltzmann transport (2 atoms, 8 bands, 73 irreducible k-points): 15 s on 4 vCPUs (AMD EPYC).", "BoltzTraP2, band interpolation and search for valleys (2 atoms, 8 bands, 73 irreducible k-points): 18 s on 4 vCPUs (AMD EPYC).", "Together these used 95 vCPU-minutes."]}}